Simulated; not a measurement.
{"formula": "Ba2GeTe2F2", "space_group": "P-4m2", "property": "refractive index and optical absorption", "method": {"name": "r²SCAN+rVV10 by independent particles, moved to HSE06's gap, without excitons, local fields, phonons or spin–orbit coupling", "program": "dft", "known_error": "In our tests on 54 crystals with direct gaps over 1.2 eV, it missed the refractive index measured below the gap by 3% on average, while Abbe numbers were about a quarter too high, and absorption near the edge was often only half the measured."}, "notes": ["If p, d or f levels of Te form a band edge, spin–orbit coupling mixes them, which can brighten a weak or forbidden transition, though not one that parity forbids.", "The onsets share the error of HSE06's gap. In our tests on 150 semiconductors to which it gave 1 to 4 eV, HSE06 missed the measured gap by 0.3 eV on average, and was up to about 1 eV too narrow in ionic ones.", "The remaining notes are on the crystal's structure and ground state.", "Without spin–orbit coupling, a narrow gap in r²SCAN+rVV10 of a compound of Sb, Te, Hg or Tl can be too wide as well as too narrow.", "With spin–orbit coupling a gap in r²SCAN+rVV10 is usually too narrow, so it needn't be nearer the real one than the gap without."], "caution": "Some of these results are doubtful; see the notes after them.", "values": {"refractive_index_at_long_wavelengths": 2.67, "electronic_permittivity": 7.14, "refractive_index_at_589_nm": 3.31, "refractive_index_at_589_nm_by_polarisation": {"across c": 3.43, "along c": 3.05}, "birefringence_at_long_wavelengths": 0.068, "birefringence_at_589_nm": 0.381, "abbe_number": null, "onset_of_direct_absorption_at_1_per_μm_eV": 1.69, "onset_above_band_gap_eV": 0.65, "onset_of_direct_absorption_at_10_per_μm_eV": 2.21, "direct_absorption_at_589_nm_per_μm": 5.9, "efficiency_of_an_ideal_solar_cell_0.5_μm_thick_by_direct_absorption_percent": 15.3}, "structure": {"cell": {"a": 4.481, "c": 10.038}, "sites": [["Ba", "2g", 0, 0.5, 0.3584], ["Ge", "1a", 0, 0, 0], ["Te", "2g", 0, 0.5, 0.8158], ["F", "1c", 0.5, 0.5, 0.5], ["F", "1d", 0, 0, 0.5]], "relaxed_in": "r²SCAN+rVV10", "starting_structure": "a calculated one from the Open Quantum Materials Database"}, "ground_state": {"method": "r²SCAN+rVV10", "program": "dft", "energy_above_hull_meV_per_atom": 97, "magnetic_order": "none"}, "notes_on_the_results": {"notes": ["Every transition is moved up by 0.29 eV, which makes the least direct gap 1.63 eV, as in HSE06. The band gap in HSE06 is 1.04 eV, and without phonons nothing is absorbed between the two.", "The transition across r²SCAN+rVV10's least direct gap, at Z, is weak: its Kane energy 2|p|²/m is 0.37 eV, as a mean over polarisations (0.00 across c and 1.1 along c). The first transition at that point whose mean Kane energy is 1 eV or more lies 1.83 eV higher.", "The polarisations' onsets lie close together: their spread, from where one reaches 1 per μm to where all do, is 0.07 eV.", "Up to 9 eV, the mean ε₂, smoothed by 0.1 eV, has peaks of 10 at 2.6 eV, 7.6 at 3.8 eV and 12 at 4.7 eV.", "Light of 589 nm lies above the direct gap, so the index there is the real part of a complex one, which we haven't tested and which can change fast with the wavelength. The mean index rises by 0.7371 from 656 to 486 nm, for an Abbe number of 3.1, which doesn't count, since the crystal absorbs at or near those wavelengths.", "Sunlight (AM1.5G) offers 46.1 mA/cm² above the band gap of 1.04 eV, of which a film 500 nm thick on a mirror, with no reflection at its front, absorbs 22.8 by direct transitions. With only the radiative loss of a perfect absorber with that gap, a film's efficiency would be 15.3%. With so indirect a gap a real film also absorbs with a phonon's help, as silicon does, and could be far more efficient.", "Spin–orbit coupling, which is left out, narrows the band gap by 0.18 eV, but hardly changes the least direct one."]}, "run_times": {"this_property": ["HSE06 single point with band energies (7 atoms, 72 k-points, bands at 3 k-points): 16 s on 16 vCPUs (AMD EPYC).", "r²SCAN+rVV10 single point with independent-particle optics (7 atoms, 192 k-points, 48-point k-mesh for the optics, 87 bands, k·p interpolation between the k-points): 23 s on 4 vCPUs (AMD EPYC).", "r²SCAN+rVV10 single point with independent-particle optics (7 atoms, 192 k-points, 1 k-point for the optics, 22 empty bands): 16 s on 4 vCPUs (AMD EPYC).", "Together these used 6.9 vCPU-minutes."]}}